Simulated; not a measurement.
{"formula": "Ag3VO4", "space_group": "Pmn2_1", "property": "refractive index and optical absorption", "method": {"name": "r²SCAN by independent particles, moved to HSE06's gap, without excitons, local fields, phonons or spin–orbit coupling", "program": "dft", "known_error": "In our tests on 54 crystals with direct gaps over 1.2 eV, it missed the refractive index measured below the gap by 3% on average, while Abbe numbers were about a quarter too high, and absorption near the edge was often only half the measured."}, "notes": ["The onsets share the error of HSE06's gap. In our tests on 25 oxides of early transition metals to which it gave 2 to 4 eV, HSE06 missed the measured gap, mostly an edge of absorption, by 0.4 eV on average, and was usually too wide.", "The remaining notes are on the crystal's structure and ground state.", "r²SCAN puts Cu's and Ag's filled d levels too high, so such a compound's gap is typically 0.8 to 1.5 eV too narrow, and can close."], "caution": "The crystal's structure or ground state is in some doubt; see the notes after the results.", "values": {"refractive_index_at_long_wavelengths": 2.2, "electronic_permittivity": 4.86, "refractive_index_at_589_nm": 2.32, "refractive_index_at_589_nm_by_polarisation": {"along a": 2.32, "along b": 2.33, "along c": 2.3}, "birefringence_at_long_wavelengths": 0.011, "birefringence_at_589_nm": 0.021, "abbe_number": null, "onset_of_direct_absorption_at_1_per_μm_eV": 2.97, "onset_above_band_gap_eV": 0.71, "onset_of_direct_absorption_at_10_per_μm_eV": 3.63, "direct_absorption_at_589_nm_per_μm": 0, "efficiency_of_an_ideal_solar_cell_0.5_μm_thick_by_direct_absorption_percent": 4.9}, "structure": {"cell": {"a": 6.898, "b": 6.221, "c": 5.585}, "sites": [["Ag", "2a", 0, 0.1926, 0], ["Ag", "4b", 0.2163, 0.3015, 0.4676], ["V", "2a", 0, 0.8007, 0.468], ["O", "2a", 0, 0.0497, 0.6025], ["O", "2a", 0, 0.8276, 0.1629], ["O", "4b", 0.2044, 0.6613, 0.56]], "relaxed_in": "r²SCAN", "starting_structure": "a calculated one from the Open Quantum Materials Database"}, "ground_state": {"method": "r²SCAN", "program": "dft", "energy_above_hull_meV_per_atom": 34, "magnetic_order": "none"}, "notes_on_the_results": {"notes": ["Every transition is moved up by 1.11 eV, which makes the least direct gap 2.26 eV, as in HSE06. That is also its band gap.", "The transition across r²SCAN's least direct gap, at Γ, is forbidden or nearly so: its Kane energy 2|p|²/m is under 0.01 eV. No transition at that point up to 3.0 eV higher has a mean Kane energy of 1 eV.", "Direct absorption that is under 1 per μm, but can still matter in a thick piece, begins at the least direct gap of 2.26 eV.", "Some polarisation reaches 1 per μm at 2.79 eV, and at 3.19 eV all of them do, a spread of 0.39 eV. By axis, it is first reached at 3.02 eV along a, 2.79 eV along b and 3.19 eV along c.", "Up to 9 eV, the mean ε₂, smoothed by 0.1 eV, has peaks of 5.7 at 4.4 eV and 4.7 at 6.2 eV.", "The mean index rises by 0.1066 from 656 to 486 nm, for an Abbe number of 12.4, which doesn't count, since the crystal absorbs at or near those wavelengths.", "Sunlight (AM1.5G) offers 9.6 mA/cm² above the band gap of 2.26 eV, of which a film 500 nm thick on a mirror, with no reflection at its front, absorbs 2.8. With only the radiative loss of a perfect absorber with that gap, a film's efficiency would be 4.9%.", "The remaining notes are on the crystal's structure and ground state.", "The crystal lies 34 meV per atom above another structure of this formula, a measured one (COD 4001677) in space group C2/c."]}, "run_times": {"this_property": ["HSE06 single point (16 atoms, 64 k-points): 34 s on 16 vCPUs (Intel Xeon).", "r²SCAN single point with independent-particle optics (16 atoms, 72 k-points, 36-point k-mesh for the optics, 155 bands, k·p interpolation between the k-points): 86 s on 4 vCPUs (Intel Xeon).", "r²SCAN single point with independent-particle optics (16 atoms, 72 k-points, 1 k-point for the optics, 32 empty bands): 29 s on 4 vCPUs (Intel Xeon).", "Together these used 17 vCPU-minutes."]}}